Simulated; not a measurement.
{"formula": "Y3BiP2", "space_group": "P-3m1", "property": "band gap", "method": {"name": "HSE06, without phonons or spin–orbit coupling, but for the values that name the coupling", "program": "dft", "known_error": "In our tests HSE06 closed several narrow gaps, of up to 0.3 eV, and an optical one of 0.75 eV. A zero can also be false where the real crystal has a lower symmetry."}, "values": {"band_gap_eV": 0.0, "band_gap_with_spin_orbit_eV": 0.0}, "structure": {"cell": {"a": 4.098, "c": 10.394}, "sites": [["Y", "1a", 0, 0, 0], ["Y", "2d", "1/3", "2/3", 0.3044], ["Bi", "1b", 0, 0, 0.5], ["P", "2d", "1/3", "2/3", 0.844]], "relaxed_in": "r²SCAN+rVV10", "starting_structure": "a calculated one from the Open Quantum Materials Database"}, "ground_state": {"method": "r²SCAN+rVV10", "program": "dft", "energy_above_hull_meV_per_atom": 36, "band_gap_eV": 0.0, "band_gap_with_spin_orbit_eV": 0.0, "magnetic_order": "none"}, "notes_on_the_results": {"notes": ["When HSE06 is made self-consistent with spin–orbit coupling, there is still no gap."]}, "run_times": {"this_property": ["HSE06 single point with band energies (6 atoms, 144 k-points, bands at 3 k-points): 21 s on 16 vCPUs (AMD EPYC).", "r²SCAN+SOC single point with band energies (6 atoms, 243 k-points, with a search for the band edges over many further k-points): 7 s on 16 vCPUs (AMD EPYC).", "HSE06+SOC single point with band energies (6 atoms, 144 k-points, bands at 1 k-point): 1.9 min on 16 vCPUs (AMD EPYC).", "r²SCAN single point, 2 runs (6 atoms): 5 s (72 k-points) and 8 s (576 k-points) on 4 vCPUs (AMD EPYC).", "r²SCAN single point with band energies (6 atoms, 400 k-points, bands at 206 k-points): 9 s on 4 vCPUs (AMD EPYC).", "Together these used 40 vCPU-minutes."]}}